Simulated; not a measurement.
{"formula": "C34H20", "space_group": "C2", "property": "effective masses", "method": {"name": "r²SCAN+rVV10 without spin–orbit coupling or phonons, as the bare bands' conductivity masses, averaged over each edge's carriers at 300 K", "program": "The DFT code and BoltzTraP2 26.3.1"}, "notes": ["A carrier's mass is the harmonic mean over directions.", "The distance to the next band is the least at one k-point, among the states within 0.1 eV of the edge.", "Values are capped at 50 mₑ. A heavier mass is only rough, and the interpolation's noise can make it far too light.", "Coordinates of k are in the reciprocal axes of the conventional cell.", "The remaining notes are on the crystal's structure and ground state.", "In a crystal of molecules, the gap in r²SCAN+rVV10 was typically 35 to 45% narrower than by G₀W₀ in our tests."], "values": {"electron_mass_mₑ": 6.9, "electron_masses_by_direction_mₑ": {"at 9° from [10−1]": 3.9, "at 19° from [101]": 6.3, "along b": "over 50"}, "electron_density_of_states_mass_mₑ": 8.8, "effective_density_of_conduction_states_at_300_K_per_cm3": 6.6e+20, "conduction_bottom_at": "near k = (0.6, 0, −0.39)", "distance_to_the_next_conduction_band_eV": 0.46, "hole_mass_mₑ": 3.6, "hole_masses_by_direction_mₑ": {"at 3° from c": 2.2, "at 3° from the normal to the bc plane": 2.9, "along b": 26}, "hole_density_of_states_mass_mₑ": 5.9, "effective_density_of_valence_states_at_300_K_per_cm3": 3.6e+20, "valence_top_at": "near k = (0.6, 0, −0.39)", "distance_to_the_next_valence_band_eV": 0.77}, "structure": {"cell": {"a": 16.265, "b": 8.418, "c": 10.895, "beta": 128.51}, "sites": [["C", "4c", 0.0161, 0, 0.0748], ["C", "4c", 0.0399, 0.5406, 0.7266], ["C", "4c", 0.0463, 0.0996, 0.7802], ["C", "4c", 0.051, 0.5316, 0.3887], ["C", "4c", 0.0587, 0.9949, 0.8909], ["C", "4c", 0.1201, 0.1077, 0.7556], ["C", "4c", 0.1281, 0.0103, 0.2143], ["C", "4c", 0.1439, 0.8898, 0.9682], ["C", "4c", 0.1363, 0.5358, 0.1727], ["C", "4c", 0.1587, 0.524, 0.5218], ["C", "4c", 0.1694, 0.9051, 0.3397], ["C", "4c", 0.1944, 0.1259, 0.2257], ["C", "4c", 0.2084, 0.0079, 0.8399], ["C", "4c", 0.2008, 0.6342, 0.6443], ["C", "4c", 0.2172, 0.8954, 0.9428], ["C", "4c", 0.2099, 0.5225, 0.1719], ["C", "4c", 0.2252, 0.4097, 0.5313], ["H", "4c", 0.0202, 0.1801, 0.2832], ["H", "4c", 0.0728, 0.5457, 0.1773], ["H", "4c", 0.1207, 0.5479, 0.8267], ["H", "4c", 0.1116, 0.1942, 0.6745], ["H", "4c", 0.1186, 0.8172, 0.3344], ["H", "4c", 0.153, 0.8041, 0.05], ["H", "4c", 0.1506, 0.7257, 0.6356], ["H", "4c", 0.1622, 0.2116, 0.1321], ["H", "4c", 0.1942, 0.3257, 0.4364], ["H", "4c", 0.2165, 0.3146, -0.0053]], "relaxed_in": "r²SCAN+rVV10", "starting_structure": "a measured one from the Crystallography Open Database"}, "ground_state": {"method": "r²SCAN+rVV10", "program": "dft", "energy_above_hull_meV_per_atom": 336, "magnetic_order": "none"}, "notes_on_the_results": {"notes": ["Electrons, whose edge lies at a point near k = (0.6, 0, −0.39): 3.90 mₑ at 9° from [10−1], 6.28 at 19° from [101] and 62 along b, with a harmonic mean of 6.95. Their density-of-states mass, with all bands and valleys, is 8.80 mₑ. At the edge's own wavevector, the next band lies 0.70 eV higher. Among the states within 0.1 eV of the edge, that vertical distance falls to about 0.46 eV.", "The remaining notes are on the crystal's structure and ground state.", "Its volume ends 8% smaller than in the measured structure from which it began. The calculation leaves out thermal and zero-point expansion."], "on_the_method": {"known_error": "We have no test on crystals of molecules or on bands as narrow as its electrons' and holes', whose masses depend strongly on the functional, and whose real carriers often hop as small polarons."}}, "run_times": {"this_property": ["r²SCAN+rVV10 single point with band energies, 6 runs (54 atoms, 24 k-points): from 13 s (bands at 2 k-points) to 1.8 min (bands at 320 k-points) on 16 vCPUs, summing to 6.0 min.", "BoltzTraP2, band interpolation and Boltzmann transport (54 atoms, 2 bands, 474 irreducible k-points): 3 s on 4 vCPUs (Intel Xeon).", "Together these used 96 vCPU-minutes."]}}